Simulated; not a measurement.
{"what": "Modifying a surface, as before an etch: added HCl, on hydroxylated bixbyite Y₂O₃(111), with 3.1 bridging OH per nm²", "coverage": "4 HCl molecules in the cell, which is 2.1 per nm², or 4 for each (1×1) cell of the unreconstructed face", "series": "The coverage changes, through 1, 2, 4, 6 and 8 in the cell.", "method": "Plane-wave PAW DFT in our DFT code, with a smooth cutoff centred on 570 eV, a Γ-centred 2×2 mesh, a dipole correction, and Gaussian smearing of 0.02 eV, extrapolated to zero. Slabs and gases were relaxed in r²SCAN+rVV10. RPBE, rev-vdW-DF2 and HSE06 are single points on the r²SCAN+rVV10 structures and lattice, and of those only rev-vdW-DF2 has dispersion. The cell keeps the untreated lattice, so a modified layer can be strained. Energies have no zero-point, thermal or spin–orbit terms, and none is a barrier. Each slab's energy had a search for lower electronic states, spin-polarised ones included (a lighter one in HSE06). Each gas is the lowest of a few shapes, in each functional's own lowest spin, which needn't be the measured ground state.", "starting_surface": "Y₄₈H₁₂O₇₈, over 194.0 Å². The slab was cut from the bulk crystal, with 3 trilayers, of which the lowest is held. Water was split on it, at places that were sought with the learned potential PET-MAD and ranked in r²SCAN+rVV10. Its back has the same ending, which is held too.", "search": "Basin hopping with short anneals, on the learned potentials PET-MAD-XS and PET-MAD-S (1.6), which have no spin, tried 9,096 structures, with the added atoms on the surface, in its bonds and beneath it. From the lowest, 200 more were tried on another learned potential. The lowest structures at a neighbouring coverage (after a further search) and with other added elements were also tried here, first on a learned potential. The structure shown was missed by this coverage's own search, and found by a further search from a neighbouring coverage's lowest. The surface's own atoms could move, but none was added or lost. A structure didn't count if a molecule had come off (but for a hydride that hydrogen bonds hold), if two like added atoms had bonded, if one lay among the held atoms, or if it stood over 6 Å above the starting top. DFT calculated 21 of them and relaxed 13, with PET-MAD-S choosing the optimiser's steps. The lowest in this cell needn't be the real surface's form, nor one that it can reach.", "known_errors": "This surface's values haven't been checked against measurements. On elemental metals, r²SCAN+rVV10 overbound 14 measured adatoms by a mean 12% of their bonds (0.41 eV), and RPBE erred by 5%. Against nine measured enthalpies of reactions among main-group gases, the bare electronic energies were off by a mean 2% (0.16 eV) in r²SCAN+rVV10, 8% in RPBE, 5% in rev-vdW-DF2 and 2% in HSE06. Against four of tungsten's fluorides, which also lack spin–orbit coupling, r²SCAN+rVV10 overbound by a mean 7% (0.9 eV). Removal energies haven't been checked against measurements, and aren't etch rates. They can jump by several eV between coverages, with how well the hole heals. Of about 1,600 whose remaining atoms another calculation also reached, a fifth were over 10% lower with the rest in its lowest known form. RPBE's removal energies can be far below the others'. In one test each on Si, TiN and HfO₂, relaxing the slabs in RPBE at its own volume raised them by 1, 5 and 19% (up to 0.65 eV), which closed under a fifth of that difference. A second search, twice as hard and from another seed, ended over 0.05 eV a cell above or below the first in 3 of 78 plain overlayers, and in 33 of 76 rebuilt layers. Those 33 differed by a median 3% of the mean reaction energy (0.04 eV), and four by over 10%. On the same structures and one k-point, VASP differed from our DFT code by a mean 0.7% in both 173 reaction energies (0.01 eV) and 100 removal energies (0.03 eV). Lower structures can still have been missed. A rebuilt layer's shift of levels depends on the structure that its search ended in, which all the methods share. In 76 such layers a second search moved it by a mean 22% (0.24 eV) in r²SCAN+rVV10, and by up to 2 eV, with a change of sign. It moved 78 plain overlayers' shifts by a mean 4%, and seven of those by 0.05 to 0.5 eV.", "lowest_structure_in_r²SCAN+rVV10": "Back bonds broken in the cell: 3. Added atoms that lie beneath a neighbour, other than H on N, O or a halogen: 0. Still whole: 0 of the 4 HCl. New bonds among the surface's own atoms: 6 Y–O.", "reaction_energies_eV (negative is downhill)": [{"reaction": "HCl(g) → HCl(surface, split or whole)", "mean_from_the_starting_surface": {"r²SCAN+rVV10": -2.63, "RPBE": -1.68, "rev-vdW-DF2": -2.31, "HSE06": -2.27}, "methods_on_its_sign": "they agree", "mean_from_2_to_4_in_the_cell": {"r²SCAN+rVV10": -2.48, "RPBE": -1.48, "rev-vdW-DF2": -2.16, "HSE06": -2.1}}], "taking_off_an_atom": {"about": "The energy to take one atom of the surface into the gas, alone or with ligands from within 5 Å. PET-MAD-S ranked up to 12 unlike atoms that have enough within that reach, mostly with only their own and the nearest others, and DFT relaxed what the easiest of those left behind. That had no further search, so each value is an upper bound on its reaction's energy in this cell. A lone atom was taken from a modified site. Bonds and moves are net changes, since a like atom can drop into the hole. Only these products were tried.", "from_this_surface": [{"leaves_as": "YCl₃(g)", "its_unpaired_electrons_in_r²SCAN+rVV10": 0, "energy_eV": {"r²SCAN+rVV10": 8.88, "RPBE": 5.58, "rev-vdW-DF2": 8.05, "HSE06": 7.34}, "methods_on_the_sign": "they agree", "bonds_cut": {"Y–O": 6, "Y–Cl": 8}, "net_bonds_gained_by_the_rest": {"Y–O": -1}, "its_ligands": "It had 1 of its 3 ligands, and took 2 from other atoms.", "atoms_tried": 1, "largest_move_of_the_rest_Å": 2.14}, {"leaves_as": "H₂O(g)", "its_unpaired_electrons_in_r²SCAN+rVV10": 0, "energy_eV": {"r²SCAN+rVV10": 2.17, "RPBE": 1.54, "rev-vdW-DF2": 1.96, "HSE06": 1.86}, "methods_on_the_sign": "they agree", "bonds_cut": {"Y–O": 3, "O–H": 1}, "its_ligands": "It had 1 of its 2 ligands, and took 1 from other atoms.", "atoms_tried": 12, "largest_move_of_the_rest_Å": 0.3}]}, "the_modified_layer": {"about": "All in r²SCAN+rVV10, as means over each group. For the surface's own atoms, two numbers are the values before and after the modification. Bonds are judged by distance. A back bond joins two of the starting surface's atoms, other than H and terminal groups, and counts as broken once it's 25% longer or another atom has gone into it. ICOHP (more negative for a stronger covalent bond, and not a bond energy) and the bond order ICOBI come from our DFT code's own, still provisional projection, and compare only between bonds of the same elements. Bader's charges are left out where their basins are in doubt. Löwdin's depend on the projection, and show only trends. An H on an anion can lie near enough to Y to count as bonded to it, here and in the removals, which is only a contact.", "added_atoms": [{"atoms": "4 Cl, bonded to 3 Y", "height_over_those_Å": 1.9, "Bader_charge_e": -0.82, "Löwdin_charge_e": -0.43, "Cl–Y": {"length_Å": 2.918, "range_Å": [2.73, 3.03], "ICOHP_eV": -2.02, "ICOBI": 0.29}}, {"atoms": "4 H, bonded to 1 O", "height_over_those_Å": 0.95, "Bader_charge_e": 0.56, "Löwdin_charge_e": 0.39, "H–O": {"length_Å": 0.961, "ICOHP_eV": -9.36, "ICOBI": 0.82}}], "lowest_and_highest_added_atom_over_the_starting_top_Å": [-0.49, -0.06], "mean_distance_to_the_nearest_like_added_atom_Å": {"H": 4.54, "Cl": 4.57}, "the_surface's_atoms": [{"atoms": "4 O, bonded to 1 H of the added atoms", "rise_Å": 0.57, "Bader_charge_e": [-1.47, -1.36], "change_of_Löwdin_charge_e": 0.01, "back_bonds_an_atom": {"before": 3.0, "kept": 3.0}, "kept_back_bonds": {"to": "Y", "length_Å": [2.235, 2.451], "ICOHP_eV": [-4.3, -2.56], "ICOBI": [0.604, 0.313]}}, {"atoms": "8 Y, bonded to 1 Cl of the added atoms", "rise_Å": 0.0, "Bader_charge_e": [2.22, 2.23], "change_of_Löwdin_charge_e": -0.02, "back_bonds_an_atom": {"before": 6.0, "kept": 5.6, "broken": 0.4, "new": {"O": 0.1}}, "kept_back_bonds": {"to": "O", "length_Å": [2.329, 2.329], "ICOHP_eV": [-3.38, -3.3], "ICOBI": [0.454, 0.437]}}, {"atoms": "2 Y, bonded to 2 Cl of the added atoms", "rise_Å": -0.13, "Bader_charge_e": [2.19, 2.2], "change_of_Löwdin_charge_e": -0.08, "back_bonds_an_atom": {"before": 5.0, "kept": 5.0}, "kept_back_bonds": {"to": "O", "length_Å": [2.254, 2.301], "ICOHP_eV": [-3.96, -3.55], "ICOBI": [0.559, 0.48]}}], "broken_back_bonds_in_the_cell": 3}, "levels_eV": {"about": "The edges are the highest filled and lowest empty levels on the mesh, from the vacuum over the top face. The whole slab's are often states of its untreated back, so the upper half's take only levels with a third or more of their weight above about the starting slab's middle, and can jump by 1 eV or more as a level crosses that share. They are a thin slab's, which may be surface states, and aren't the bulk's ionisation energy or electron affinity.", "edges": {"r²SCAN+rVV10": {"before": {"whole_slab": [-5.11, -1.26], "upper_half": [-5.11, -1.26]}, "after": {"whole_slab": [-5.27, -1.5], "upper_half": [-5.46, -1.26]}}, "HSE06": {"before": {"whole_slab": [-5.78, -1.14], "upper_half": [-5.78, -1.14]}, "after": {"whole_slab": [-5.93, -1.37], "upper_half": [-6.12, -1.21]}}}, "rise_of_the_vacuum_level_over_the_held_atoms'_potential": {"r²SCAN+rVV10": 0.26, "RPBE": 0.29, "rev-vdW-DF2": 0.24, "HSE06": 0.26}}, "other_structures": {"others_that_r²SCAN+rVV10_relaxed_to_within_0.01_to_0.2_eV_a_cell": 3, "some_with_other_sites_or_bonds (which needn't be the next lowest)": [{"r²SCAN+rVV10_energy_above_this_one_eV_a_cell": 1.45, "added_atoms": "4 H bonded to 1 O; 3 Cl bonded to 1 Y; 1 Cl bonded to 3 Y. Broken bonds of the surface's own: 0."}]}, "structure": {"about": "Relaxed in r²SCAN+rVV10, in Cartesian Å, and without its 89 deepest atoms.", "cell": [[14.966, 0.0, 0.0], [-7.483, 12.961, 0.0], [0.0, 0.0, 30.0]], "added": ["H 9.53 5.44 12.59", "H -1.79 5.15 12.37", "H 5.53 5.81 12.37", "H -2.08 11.93 12.35", "Cl 7.53 2.02 12.27", "Cl 3.57 1.99 12.27", "Cl 11.50 2.18 12.24", "Cl 0.00 8.59 12.16"], "others": ["H 1.82 11.69 12.58", "H 1.64 5.49 12.57", "H -3.59 8.70 12.56", "H -5.57 12.16 12.43", "H -0.44 2.06 12.41", "H 4.22 8.60 12.11", "O 2.01 11.72 11.64", "O 9.48 5.55 11.63", "O 1.76 5.31 11.63", "O -3.81 8.72 11.63", "O -0.11 2.08 11.51", "O -5.70 11.92 11.50", "O -1.75 5.30 11.42", "O 5.50 5.71 11.41", "O -2.03 11.78 11.41", "O 5.73 11.87 11.28", "O 3.97 8.57 11.17", "O 7.26 8.63 11.05", "Y 3.84 12.86 10.64", "Y 9.22 9.68 10.57", "Y 1.76 3.14 10.57", "Y 7.67 6.51 10.50", "Y 5.60 3.26 10.41", "Y 9.39 3.22 10.41", "Y 3.51 6.35 10.40", "Y 7.38 12.93 10.38", "Y -0.05 12.90 10.33", "Y -3.69 6.41 10.31", "Y -1.97 9.76 10.25", "Y 1.96 9.72 10.24", "Y -0.08 6.41 10.23", "Y 5.72 9.96 10.20", "Y -3.78 12.88 10.11", "Y -1.83 3.23 10.07", "O 7.51 4.27 10.03", "O 5.55 1.14 9.93", "O 11.23 4.21 9.83", "O 1.75 7.49 9.79", "O 0.07 10.75 9.79", "O -1.90 7.62 9.78", "O 9.46 0.98 9.77", "O 3.52 4.18 9.73", "O 9.50 7.66 9.66", "O -3.97 10.65 9.56", "O 0.19 4.22 9.56", "O 3.65 11.03 9.54", "O 1.80 1.17 9.45", "O 13.05 1.03 9.40", "O 7.66 10.96 9.33"]}, "run_times": ["r²SCAN+rVV10 relaxation of the starting surface in our DFT code, with other functionals' single points (138 atoms): 993 s on 16 vCPUs (AMD EPYC).", "r²SCAN+rVV10 relaxations of a gas in our DFT code, with other functionals' single points, 3 runs (2 to 4 atoms): 227 to 800 s each on 8 vCPUs (AMD EPYC).", "r²SCAN+rVV10 relaxations with the treatment undone, in our DFT code (138 atoms): 180 s on 16 vCPUs (Intel Xeon 6975P-C).", "HSE06 single points in our DFT code, from r²SCAN+rVV10's states (138 atoms): 5,564 s on 32 vCPUs (Intel Xeon).", "basin hopping on the learned potentials PET-MAD-XS and PET-MAD-S (1.6), 3 runs (146 atoms): 2,757 to 3,448 s each on 16 vCPUs (AMD EPYC).", "random changes to structures, with no calculation: 8 s on 4 vCPUs (Intel Xeon).", "relaxations with a learned potential, and not DFT, 3 runs (146 atoms): 3 to 24 s each on one shared H100.", "r²SCAN+rVV10 relaxations of a coverage's candidates in our DFT code, with other functionals' single points, 2 runs (146 atoms): 2,549 to 6,585 s each on 16 vCPUs (AMD EPYC 9755, Intel Xeon).", "r²SCAN+rVV10 relaxations of the surfaces that products leave behind, in our DFT code, with other functionals' single points (143 atoms): 3,660 s on 16 vCPUs (AMD EPYC 9755).", "HSE06 single points in our DFT code, from r²SCAN+rVV10's states (146 atoms): 188 s on one H100."]}